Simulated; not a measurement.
{"property": "adsorption energy", "adsorbate": "WF6", "adsorbate_name": "tungsten hexafluoride", "adsorbate_formula": "F6W", "surface": "bare TiN(100)", "series": ["Adsorption of compounds of W on bare TiN(100), changing the ligands", "Adsorption of the compounds MF6 on bare TiN(100), changing the central atom M", "Adsorption of WF6 on the bare (100) faces of cubic nitrides and carbides, changing the compound", "Adsorption of WF6 on the metals, nitrides and oxides that meet in selective deposition, changing the surface"], "definition": "The energy of the slab with one adsorbate, less those of the relaxed clean slab and the free adsorbate, so that a negative one means binding. It has no zero-point, thermal or spin–orbit term.", "method": "Plane-wave PAW DFT, with a dipole correction and Gaussian smearing of 0.2 eV, extrapolated to none. r²SCAN+rVV10 relaxed the slabs at a cutoff of 570 eV with a shifted 2×2 mesh, and their energies are single points with a Γ-centred 3×3 mesh. rev-vdW-DF2 and vdW-DF2 each relaxed the lowest structure and its references again, with no search of its own (so a looser form may be lower in it) and with the slab scaled to its own lattice, at 510 eV (570 for vdW-DF2). The free adsorbate is in a box, at Γ with 0.01 eV of smearing. The DFT code's cutoffs are the middle of a smooth edge, and its single points have its search for lower electronic states. The slab's runs have no spin, and that with the adsorbate was tested for a magnetic state.", "slab": "The slab was cut from the bulk crystal, with 4 atomic layers. The lowest 2 are held at the bulk's places. Its cell has 52 Ti and 52 N, and one adsorbate on one side, which is 0.86 per nm².", "search": "The learned potential PET-MAD with D3 and another learned potential proposed poses from 240 starts and 48 further moves. DFT took a few steps in 9 trials, and went on to relax 1. The search was for the whole molecule, and didn't look for its reactions, whose products may lie much lower. Starts were put in contact, so a barrier may lie between the gas and a structure here.", "known_errors": "Against 5 measured energies of small molecules on RuO₂, IrO₂ and TiN, r²SCAN+rVV10 failed our check. It missed them by 0.47 eV on average (41% of their mean), mostly binding too strongly. The other methods' errors in the energies were 31% in rev-vdW-DF2, 17% in vdW-DF2 and 36% in RPBE. None of those adsorbates had F or W. Against the RPA on its own structures, on Cu, Ru, Mo and TiN, r²SCAN+rVV10 bound molecules more strongly by 0.42 eV on average (44%, in 38 cases), and atoms and radicals by 0.45 eV (12%, in 17). rev-vdW-DF2 did so by 21% and 13%. In 70 random cases, two searches that were at least as thorough as this one differed by over 0.05 eV in five (by up to 1.2 eV, or about 50%), and in a sixth only one of them found a minimum with the molecule whole. So a lower structure is missed in a few per cent or more. In 25 cases, 1.3 to 2 times the area moved the energy by 0.02 eV on average (1%), and 0.19 at most. On ten metallic faces two more held layers moved CO's and O's energies by 0.06 eV on average (2%), and by 0.13 at most. ", "adsorption_energy_eV": {"r²SCAN+rVV10": -3.66, "rev-vdW-DF2": -2.95, "vdW-DF2": -2.93}, "agreement": "The 3 functionals agree on the sign. They span 0.73 eV, or 20% of r²SCAN+rVV10's value.", "log10_of_the_desorption_rate_per_s": {"about": "Only an estimate, which takes the binding energy for the barrier. Its prefactor of 1e16 per second is assumed, and could be off by two or three powers of ten. Each 0.1 eV of error in the energy is about another, and r²SCAN+rVV10 mostly binds too strongly, so the true rate is probably higher, and may lie outside the range. A reaction may come first.", "150 °C": {"r²SCAN+rVV10": -28, "range_over_the_functionals": [-28, -19]}, "300 °C": {"r²SCAN+rVV10": -16, "range_over_the_functionals": [-16, -10]}}, "in_r²SCAN+rVV10": {"geometry": {"about": "A bond here is a distance within 0.4 Å of the sum of two covalent radii, or 0.3 Å with H.", "binding": "Its W is bonded to 1 N of the surface; 4 of its F are each bonded to 1 Ti of the surface.", "bonds_to_the_surface": {"adsorbate W (which had bonds to 6 F) to surface N (which had bonds to 5 Ti)": {"ang": [2.06], "bond_index_ICOBI": [0.68]}, "adsorbate F (which had bonds to 1 W) to surface Ti (which had 5 N among its neighbours)": {"ang": [2.03, 2.04, 2.07, 2.07], "bond_index_ICOBI": [0.33, 0.34, 0.3, 0.31]}}, "height_of_its_lowest_F_over_the_outermost_N_and_Ti_ang": 2.03, "its_most_changed_bonds_free_and_adsorbed_ang": {"W–F": [[1.838, 2.075], [1.838, 2.066], [1.838, 2.026], [1.838, 2.021]]}, "largest_move_in_the_slab_but_for_H_ang": {"Ti": 0.18}, "shortest_distance_to_its_periodic_images_ang": 6.84}, "parts_of_the_energy_eV": {"straining_the_slab": 0.98, "straining_the_adsorbate": 4.91, "joining_the_two_in_those_shapes": -9.55}, "rVV10's_term_within_the_whole_eV": -0.54, "bader_charges_e": {"net_on_the_adsorbate's_atoms": -1.37, "at_its_closest_bonds_before_and_after": {"adsorbate W (which had bonds to 6 F)": [3.51, 2.73], "surface N (which had bonds to 5 Ti)": [-1.78, -1.78], "adsorbate F (which had bonds to 1 W)": [-0.58, -0.72], "surface Ti (which had 5 N among its neighbours)": [1.84, 1.95]}}, "dipole_of_the_free_adsorbate_debye": 0.0, "work_function_clean_and_covered_eV": [2.78, 4.82], "d_band_centre_of_the_clean_site_from_the_fermi_level_eV": {"Ti": 0.83}, "structure": {"about": "In Å, from the slab's nearest atom, with z along the outward normal.", "cell_ang": [[10.77, 0.0, 0.0], [0.0, 10.77, 0.0], [0.0, 0.0, 27.0]], "adsorbate": ["W -0.18 2.48 2.09", "F -1.36 4.12 2.01", "F 1.79 2.01 2.03", "F -2.15 1.82 1.99", "F -0.06 0.42 1.99", "F 0.81 3.97 2.73", "F -0.40 2.08 3.92"], "nearest_atoms_of_the_slab": ["Ti 0.00 0.00 0.00", "Ti -2.58 1.73 0.01", "N -0.40 2.20 0.06", "Ti -0.86 4.30 0.01", "Ti 1.71 2.56 0.04", "N 2.09 0.46 -0.08", "N -2.95 3.83 -0.08", "N 1.25 4.68 -0.03", "N -2.09 -0.34 -0.02", "N 3.75 2.99 0.00", "N -1.27 6.33 0.00", "N 0.41 -1.99 0.02", "N -4.57 1.33 0.02", "Ti 4.16 0.90 -0.14", "Ti -3.34 5.90 -0.13", "Ti 2.49 -1.57 -0.13", "Ti -1.68 -2.41 -0.13", "Ti -4.15 -0.76 -0.13", "Ti -4.99 3.42 -0.13"]}}, "as_the_other_functionals_relaxed_it": {"rev-vdW-DF2": {"lattice_longer_by_percent": 0.1, "bond_from_its_W_to_N_ang": 2.05}, "vdW-DF2": {"lattice_longer_by_percent": 2.5, "bond_from_its_W_to_N_ang": 2.09}}, "orbital_levels_from_the_vacuum_eV": {"about": "An empty level within 1.2 eV of the vacuum is left out.", "r²SCAN+rVV10": {"free_adsorbate": {"highest_filled": -11.17, "lowest_empty": -5.23}}}, "runs_below": "They are those on the slab with its adsorbate, and any that ran out of memory. The references' had like inputs, and are left out with their warnings. The first steps were stopped after six on purpose, which the DFT code can call a failure.", "run_times": ["relaxations with a learned potential, and not DFT (111 atoms): 31 s on one shared H100.", "search for poses with the learned potential PET-MAD-S 1.6.0 and D3 (111 atoms): 1,188 s on 16 vCPUs (AMD EPYC).", "r²SCAN+rVV10 first steps from several poses in the DFT code, 3 runs (111 atoms): 234 to 1,210 s each on 8 vCPUs (AMD EPYC).", "r²SCAN+rVV10 relaxation (111 atoms): 274 s on 8 vCPUs (Intel Xeon).", "r²SCAN+rVV10 single point (111 atoms): 1,608 s on 16 vCPUs (AMD EPYC).", "run in the DFT code that needed more memory: 362 s on 8 vCPUs (AMD EPYC).", "rev-vdW-DF2 relaxation (111 atoms): 207 s on 8 vCPUs (AMD EPYC).", "rev-vdW-DF2 single point (111 atoms): 95 s on 16 vCPUs (AMD EPYC).", "vdW-DF2 relaxation (111 atoms): 271 s on 8 vCPUs (AMD EPYC).", "vdW-DF2 single point (111 atoms): 128 s on 16 vCPUs (AMD EPYC)."]}